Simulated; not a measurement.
{"formula": "ScZr12Al3", "space_group": "P4/mmm", "property": "optical response and colour of a metal", "method": {"name": "r²SCAN", "program": "dft", "known_error": "In our tests on 21 metals, its reflectance near 633 nm missed the measured one by 4 percentage points in the median, but by 19 to 28 in copper, TiN and AuAl₂, and in an earlier test by 38 in VN."}, "notes": ["The spectrum is that of independent particles, without local fields or spin–orbit coupling. The free electrons' damping isn't calculated, but taken as 0.1 eV. The transitions between bands are smeared by 0.1 eV, and their lifetimes, which would smooth peaks and dips, are left out.", "A reflectance is a flat surface's at normal incidence, and the colour is that of its mirror reflection in daylight. They and ε are means over polarisations. The film is free-standing and has that mean ε, and the sunlight is AM1.5G. The sphere is far smaller than the wavelength, and a value for a range is a mean over photon energy.", "The lowest plasmon is taken as the first energy at which ε₁ rises through zero with an ε₂ under 2, or under 5 if that zero is sharp. The strongest peak of energy loss can lie far higher. Over 8 eV ε₁ often grazes zero, so the plasmon can be many eV wide, and another zero could have counted. Its energy hasn't been tested against measurement."], "structure": {"cell": {"a": 4.42, "c": 17.715}, "sites": [["Sc", "1a", 0, 0, 0], ["Zr", "1c", 0.5, 0.5, 0], ["Zr", "1d", 0.5, 0.5, 0.5], ["Zr", "2h", 0.5, 0.5, 0.2562], ["Zr", "4i", 0, 0.5, 0.1319], ["Zr", "4i", 0, 0.5, 0.3776], ["Al", "1b", 0, 0, 0.5], ["Al", "2g", 0, 0, 0.2541]], "relaxed_in": "r²SCAN", "starting_structure": "a calculated one from the Alexandria database"}, "values": {"unscreened_plasma_energy_of_free_electrons_eV": 2.8, "least_unscreened_plasma_energy_over_polarisations_eV": 2.3, "polarisation_of_plasmon_and_onset": "across c", "lowest_plasmon_eV": 16.06, "interband_onset_eV": null, "reflectance_percent": {"450 nm": 55, "550 nm": 58, "633 nm": 59, "650 nm": 59}, "permittivity_at_633_nm": {"ε1": -4.0, "ε2": 23}, "interband_ε2": {"0.5 eV": 86, "0.75 eV": 70, "1 eV": 50, "1.25 eV": 41, "1.5 eV": 32, "2 eV": 22, "3 eV": 16, "5 eV": 6.8}, "plasmonic_quality_−ε1/ε2_at_633_nm": 0.18, "colour_CIELAB": {"L*": 80, "a*": 0, "b*": 2, "C*": 2}, "sunlight_absorbed_by_an_opaque_piece_percent": 37, "daylight_through_a_10_nm_film_percent": 21, "width_of_hyperbolic_range_eV": 0.0, "absorption_of_a_small_sphere_in_water_um2_per_um3": {"400 to 700 nm": 14, "700 to 1350 nm": 4.1}, "mean_interband_ε2_from_800_to_2500_nm": 54}, "ground_state": {"method": "r²SCAN", "program": "dft", "energy_above_hull_meV_per_atom": 31, "magnetic_order": "none"}, "notes_on_the_results": {"notes": ["The free electrons' plasma energy is 2.80 eV (3.0 across c and 2.3 along c). The plasmon is given for light polarised across c, where the crystal conducts best. That polarisation's ε₁ first rises through zero at 0.43 eV, but with an ε₂ of 91 that is too damped to count as a plasmon. The lowest zero that is sharp, or has little loss, is the plasmon at 16.06 eV.", "Up to 8 eV, the mean ε₂ of the transitions between bands has a local peak of 6.8 at 7.1 eV. For light polarised across c, the ε₂ of the transitions between bands is already over 1 at 0.3 eV, the lowest energy that is looked at, so no onset is given. A clear window, in which it stays under 1 just above the plasmon, is looked for only where the plasmon lies under 5 eV.", "The absorption of a small sphere of it in water has no strong, clear peak between 0.5 and 5 eV, but rises to 79 μm² per μm³ by 5 eV. The sphere's plasmon needs ε₁ near −3.5 and a small ε₂.", "From 0.43 eV to 0.64 eV, ε₁ is negative for one polarisation and positive for another. But to count as hyperbolic it has to be larger in size than ε₂ in both, and no such range is 0.05 eV wide. Within that stretch it comes nearest at 0.48 eV, where ε is 8.1 + 89i across c and −7.8 + 101i along c."]}, "run_times": {"this_property": ["r²SCAN single point with independent-particle optics (16 atoms, 196 k-points, 98-point k-mesh for the optics, 246 bands, k·p interpolation between the k-points): 2.6 min on 4 vCPUs (AMD EPYC)."]}}